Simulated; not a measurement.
{"formula": "Y2PtIn", "space_group": "P4/mmm", "property": "orbital make-up of the electronic states", "method": {"name": "r²SCAN, with Löwdin's projections of the states", "program": "our DFT code", "known_error": "In our tests on 61 crystals, our DFT code and VASP agreed within 0.05 eV on a centre and 1 point on a share nine times in ten, but another choice of orbitals often changes a share by 10 to 60% of itself, and typically moves a centre by 0.1 eV, or by 0.3 for an early metal's d and 0.7 for a metal's p."}, "notes": ["Our DFT code projects the states on free atoms' orbitals, made orthogonal by Löwdin's method, and our own script averages over energy, so counts and shares are approximate.", "A shell's centre is the mean energy of the middle 80% of its filled states, over all its element's atoms, and its marks are the means around their 10% and 90% points. Its count includes its share of the bonds, so a formally empty shell has one too.", "Energies are from the Fermi level, and states are counted down to −12 eV, or −17 for Y 4d, In 5s and In 5p. A shell may have gaps between its marks, so its centre is a mean and needn't be a level. Weight in a distant band can pull a mark far out, and the centre too.", "Densities of states are of both spins, and are converged to about 5%, except beside narrow peaks and in dips. Those at the Fermi level are averaged over about 0.1 eV, so beside a steep edge they take in its tail.", "The rest of the states lies in shells that aren't named, such as most elements' outer s, or in no orbital, as between the atoms. Most metals' empty p shells aren't projected on, so their neighbours' counts and shares take in part of that weight.", "The d shell of Y is wide enough to take in part of the neighbours' states, so its weight in the filled states and at the Fermi level can be too high.", "These states are calculated without spin–orbit coupling, which would split In 5p and Pt 5d."], "values": {"filled_shells": {"Y 4d": {"electrons_per_atom": 2.0, "centre_eV": -2.6, "lower_mark_eV": -5.2, "upper_mark_eV": -0.4}, "Pt 5d": {"electrons_per_atom": 9.0, "centre_eV": -3.52, "lower_mark_eV": -4.3, "upper_mark_eV": -2.2}, "In 5s": {"electrons_per_atom": 1.2, "centre_eV": -5.72, "lower_mark_eV": -7.4, "upper_mark_eV": -2.8}, "In 5p": {"electrons_per_atom": 2.3, "centre_eV": -2.09, "lower_mark_eV": -5.4, "upper_mark_eV": -0.5}}, "states_at_the_fermi_level_per_eV_per_atom": 0.52, "mean_states_per_eV_per_atom_in_ranges_from_the_fermi_level": {"−1.5 to 0 eV": 0.53, "−0.3 to 0 eV": 0.5, "0 to 0.3 eV": 0.6, "0 to 1.5 eV": 0.76}, "shares_at_the_fermi_level_percent": {"Y 4d": 55, "In 5p": 20, "Pt 5d": 12, "In 5s": 2, "the rest": 11}, "states_at_the_fermi_level_per_eV_per_atom_of_its_element": {"Y 4d": 0.57, "Pt 5d": 0.24, "In 5s": 0.042, "In 5p": 0.41}}, "structure": {"cell": {"a": 3.522, "c": 7.74}, "sites": [["Y", "2g", 0, 0, 0.218], ["Pt", "1c", 0.5, 0.5, 0], ["In", "1d", 0.5, 0.5, 0.5]], "relaxed_in": "r²SCAN", "starting_structure": "a calculated one from the Alexandria database"}, "ground_state": {"method": "r²SCAN", "program": "our DFT code", "energy_above_hull_meV_per_atom": 58, "magnetic_order": "none"}, "notes_on_the_results": {"notes": ["Within 1.5 eV of the Fermi level the density of states, per eV and atom and averaged over about 0.1 eV, is highest (1.18) at +1.05 eV. Within 1.5 eV of the Fermi level it is lowest (0.42) at +0.45 eV."]}, "run_times": {"this_property": ["Our DFT code, r²SCAN single point with density of states (4 atoms, 500 k-points, 3,249-point k-mesh for the density of states): 18 s on 4 vCPUs (AMD EPYC)."]}}